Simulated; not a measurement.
{"formula": "BaMn2As2", "space_group": "I4/mmm", "property": "relaxed structure and ground state", "method": {"name": "optB86b-vdW", "program": "VASP 6.6.1", "in_general": "The crystal is relaxed with density functional theory in VASP, a plane-wave PAW code, using optB86b-vdW, a nonlocal van der Waals functional, with spin. DFT starts from a learned potential's guess (PET-MAD or PET-OMat) where that lies near the starting structure, and from the starting structure too where the guess goes far. A few collinear magnetic orders are tried wherever a moment survives, and the relaxation keeps the starting symmetry unless such an order lowers it. All this is at 0 K, for perfectly ordered crystals, without zero-point energy, spin–orbit coupling or a Hubbard U. VASP gives the energies, forces and stresses, and our own optimiser moves the atoms and the cell, with the stress corrected for the finite cutoff.", "caveats": ["This functional's exchange is a GGA's, which makes a magnetic insulator's gap far too narrow, or closes it. In our test rev-vdW-DF2 gave NiCl₂ 1.0 eV, where HSE06 gave 4.2."]}, "notes": ["This functional's exchange is a GGA's, which makes a magnetic insulator's gap far too narrow, or closes it. In our test rev-vdW-DF2 gave NiCl₂ 1.0 eV, where HSE06 gave 4.2."], "values": {"volume_Å3_per_atom": 21.63, "density_g_per_cm3": 6.1, "formation_energy_eV_per_atom": -0.696, "band_gap_eV": 0.0, "magnetic_order": "antiferromagnetic", "net_spin_moment_μB_per_formula_unit": 0.0, "largest_atomic_spin_moment_μB": 3.28}, "structure": {"cell": {"a": 4.052, "c": 13.173}, "sites": [["Ba", "2a", 0, 0, 0], ["Mn", "4d", 0, 0.5, 0.25], ["As", "4e", 0, 0, 0.3587]], "relaxed_in": "optB86b-vdW", "starting_structure": "a calculated one from the Materials Project", "before_relaxation": {"space_group": "I4/mmm", "cell": {"a": 4.264, "c": 13.381}, "sites": [["Ba", "2a", 0, 0, 0], ["Mn", "4d", 0, 0.5, 0.25], ["As", "4e", 0, 0, 0.3619]]}}, "notes_on_the_results": {"notes": ["Relaxed BaMn₂As₂: space group I4/mmm, 5 atoms in the primitive cell, 21.63 Å³ per atom, 6.10 g/cm³", "Neighbours: Ba has 8 As at 3.42 Å [BaAs₈ cube]. Mn has 4 As at 2.48 Å and 4 Mn at 2.87 Å [MnAs₄ tetrahedron]. As has 4 Mn at 2.48 Å and 4 Ba at 3.42 Å. The shortest Ba–Mn distance is 3.87 Å.", "DFT ends in this structure both from the starting structure and from a learned potential's guess.", "Formation energy: −0.696 eV per atom, from bcc Ba (space group Im-3m), antiferromagnetic γ-Mn (space group I4/mmm, not its usual form) and grey As (space group R-3m).", "Magnetism: antiferromagnetic, with no net moment. Spins are opposed in all of the Mn–Mn pairs at 2.87 Å and in none at 4.05 Å. The spins form alternating (101) layers, 1.9 Å apart. The moments within atomic spheres, whose radii are about 0.4 of each atom's shortest bond and so grow with it, are Mn ±3.28 μB.", "This is the lowest state found from 22 collinear starts. On one structure close to the final one, rougher runs with fewer k-points give the states these energies in meV per Mn, by the share of Mn–Mn pairs that are opposed: this order (all at 2.87 Å and all at 6.59 Å), −353; all at 2.87 Å and none at 6.59 Å, −326; half at 2.87 Å and none at 6.59 Å, −182; half at 2.87 Å and half at 6.59 Å, −169; parallel, 0. With each relaxed and with the full k-points, this state lies 210 meV per Mn below parallel spins. The list leaves out further states, from −0.6 up.", "Band gap (optB86b-vdW): none, or under 0.05 eV, as the valence and conduction bands touch or nearly do. The density of states at the Fermi level, averaged over about 0.1 eV, is 0.04 per eV per atom."]}, "run_times": {"this_calculation": ["VASP, optB86b-vdW single point, 31 runs: from 38 s (5 atoms, 36 k-points, spin-polarised, light settings) to 6.2 min (10 atoms, 128 k-points, spin-polarised, light settings) on 16 vCPUs, summing to 62 min.", "VASP, optB86b-vdW single point, 3 runs (20 atoms, spin-polarised): from 4.6 min (108 k-points, light settings) to 11 min (128 k-points) on 32 vCPUs (AMD EPYC), summing to 20 min.", "The learned potential PET-OMat, finite-difference Hessian to precondition DFT's relaxation, 7 runs: from 7 s to 15 s (both of those: 5 atoms) on 4 vCPUs (Intel Xeon), summing to 74 s.", "VASP, optB86b-vdW relaxation, 6 runs (spin-polarised): from 2.7 min (5 atoms, 72 k-points, 3 steps) to 12 min (10 atoms, 128 k-points, 5 steps) on 16 vCPUs, summing to 38 min.", "VASP, optB86b-vdW relaxation (20 atoms, 64 k-points, spin-polarised, 6 steps): 24 min on 32 vCPUs (Intel Xeon).", "VASP, optB86b-vdW single point with band energies (5 atoms, 512 k-points, bands at 464 k-points, spin-polarised): 5.1 min on 16 vCPUs (Intel Xeon).", "Together these used 51 vCPU-hours."]}}